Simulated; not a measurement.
{"formula": "MgS", "space_group": "F-43m", "property": "point defect", "of": {"defect": "Cl on S's site"}, "method": {"name": "HSE06 supercell at one k-point, with the atoms held where r²SCAN left them after a search in PBEsol, and corrected for its size", "program": "VASP 6.6.1, with our DFT code for the band gap and the permittivities, and pydefect 0.10.1 for the correction", "known_error": "Twenty donors' levels were 0.13 eV from measured ones on average, but the eight deeper than 0.1 eV were 0.3 off and the worst 1.2."}, "notes": ["Charges from +1 to −1 were calculated, in a supercell of 54 atoms whose images lie 12.0 Å apart. There, at one mean-value k-point, away from Γ, VASP relaxed ten defect structures with PBEsol, and then, with r²SCAN, the best at each charge that the defect held. A relaxation stops, often at its first step in the second functional, once it is predicted to gain under 4 meV more in the first or 8 meV in the second, and that gain is counted. One that runs out of steps may have up to 50 meV left. The size correction (after Kumagai and Oba) uses a static permittivity of 6.2.", "Only the nearest neighbours are listed, so longer bonds may be left out.", "The remaining notes are on the crystal's structure and ground state.", "The gap in r²SCAN is typically 20 to 30% too narrow, by our tests."], "caution": "Some of these results are doubtful; see the notes after them.", "structure": {"cell": {"a": 5.663}, "sites": [["Mg", "4a", 0, 0, 0], ["S", "4c", 0.25, 0.25, 0.25]], "relaxed_in": "r²SCAN", "starting_structure": "a calculated one from the Open Quantum Materials Database"}, "values": {"host_band_gap_eV": 4.53, "stable_charges": [1, 0], "further_charges_may_be_stable": true, "transition_levels": [{"charges": "+1/0", "above_valence_band_eV": null, "below_conduction_band_eV": null}]}, "ground_state": {"method": "r²SCAN", "program": "our DFT code", "energy_above_hull_meV_per_atom": 31, "magnetic_order": "none"}, "notes_on_the_results": {"notes": ["VASP then ran HSE06 on three of the defect's structures and on the perfect cell, with the atoms held. Those are the states that were stable in r²SCAN or might become so, and the hybrid hasn't tested any other charge. The valence-band top is the perfect cell's highest level, moved by r²SCAN's step from its k-point to the true top, and the gap of 4.5 eV is HSE06's by our DFT code.", "As the Fermi level rises through the gap, the defect's charge goes from +1 to 0. (+1/0) isn't settled: at a charge of 0, the search for a trapped electron found only one that has at most a quarter of its orbital on any one atom, and whose depth this method can't give. It isn't known whether the defect can turn negative.", "Counting from the valence-band top, the study from r²SCAN's energies, in the same gap, has (+1/0) not settled.", "At a charge of +1, it has 4 Mg at 2.61 to 2.65 Å, where S had 4 Mg at 2.45 Å.", "These further numbers aren't settled. By HSE06's own states, at +1, 0 and −1, (+1/0) lies 0.16 eV inside the conduction band. The energy of an electron in a wide orbital depends on the cell. At its one k-point, the perfect crystal's lowest empty level lies 0.77 eV above the conduction-band bottom, and the electron gains up to 0.11 eV by exchange with itself.", "HSE06 often makes so wide a gap too narrow, by a few tenths of an eV or, in the widest, by over 2 eV, so levels may lie further from one edge or both than is given, and one just inside the true gap may be missed.", "The remaining notes are on the crystal's structure and ground state.", "The crystal lies 31 meV per atom above another structure of this formula, a measured one (COD 9008672) in space group Fm-3m."]}, "run_times": {"this_property": ["Our DFT code, r²SCAN single point (2 atoms, 6×6×6 k-mesh): 3 s on 4 vCPUs (Intel Xeon Platinum 8488C).", "Our DFT code, HSE06 single point with band energies (2 atoms, 5×5×5 k-mesh, bands at 2 k-points): 6 s on 16 vCPUs (AMD EPYC).", "Our DFT code, r²SCAN single point with band energies (2 atoms, 7×7×7 k-mesh, bands at 4 k-points): 3 s on 4 vCPUs (AMD EPYC 9R45).", "Our DFT code, r²SCAN DFPT Γ-point phonons, permittivity and Born charges with their ground state (2 atoms, 6×6×6 k-mesh, further k-points of its own for the field's response): 6 s on 4 vCPUs (Intel Xeon 6975P-C).", "pydefect, finite-size charge corrections, 14 runs: 2 to 3 s each on 4 vCPUs (AMD EPYC), summing to 30 s.", "Its runs, timed or not, include those on the perfect crystal, and the semilocal search for the defect's structures."]}}